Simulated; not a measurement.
{"material": "amorphous SiO₂/largely crystalline HfO₂ with an oxide layer of 75% Sn and 25% Nb", "family": "dipole layers between amorphous silica and largely crystalline hafnia", "design": {"dopant": "Sn", "codopant": "Nb", "share": 25}, "added_cations_1e14_per_cm2": {"Nb": 1.81, "Sn": 5.44}, "method": "Learned potentials made this structure. NEP89 quenched the two films, and PET-MAD relaxed them, and then, with every mass set to 25 u, melted the middle of the stack at 5000 K, held it at 3200 K for 4.5 ps, cooled it to 1400 K in 9 ps and then to 100 K, and relaxed it. r²SCAN at 500 eV (PAW, Γ point, dipole correction) then relaxed it for up to 12 steps, towards 0.12 eV/Å. Atoms tagged 0 stayed where the potentials put them, and those tagged 2 moved as one body. The undoped stacks' and crystalline oxides' values were calculated beforehand in the DFT code, with the same PAW files. A threshold shift is the vacuum step of a blank, which is the same stack with a layer of HfO₂, less this stack's.", "check_against_measurements": "This method missed its check: for six elements, differences between mean shifts were 0.32 V off, where 0.25 was allowed and predicting no change gives 0.44. That supports a large change's direction, and not its size. The other quantities are unchecked. No measured shift was compared for Nb. No measured shift was compared for Sn.", "limits": "There is no silicon channel, gate metal or fixed charge, and the layer was put at the interface by hand. The potentials have no explicit long-range electrostatics. PET-MAD's energies favour large dipoles more than r²SCAN's do, so it probably exaggerates differences between layers. The slab's free faces can set its gap. The melt's height is fixed by an assumed volume for each oxide, which the added thickness mostly repeats.", "note": "This is one small glass. Its step scatters from glass to glass by 0.6 to 1.2 V, depending on the layer, so only the mean of many is a prediction. A state's shares are as the DFT code divides it among the atoms, and another division would give other shares.", "zero_of_the_shifts": "The blank only adds HfO₂ to HfO₂, which should shift nothing, yet its vacuum step lies 0.26 ± 0.05 V from that of the stack with no layer, for an unknown cause. So the zero of these shifts is unsure by about that much, and those from the blank were mostly more negative than the measured ones. This layer's mean shift is negative from the blank and positive from the stack with no layer, so the calculation doesn't show which way it moves a threshold.", "threshold_shift_of_all_cells_V": {"mean": -0.129, "standard_error": 0.076, "cells": 112, "mean_from_the_stack_with_no_layer": 0.129}, "r2SCAN": {"vacuum_step_hafnia_less_silica_eV": -2.12, "slab_gap_eV": 3.176, "highest_filled_state_shares": {"Si": 0.01, "O": 0.96, "Hf": 0.02, "Sn": 0.01, "Nb": 0.0}, "lowest_empty_state_shares": {"Si": 0.02, "O": 0.57, "Hf": 0.08, "Sn": 0.3, "Nb": 0.02}, "threshold_shift_V": 0.577, "largest_force_left_eV_per_angstrom": 0.115, "dopants": {"Nb": {"effective_coordination_number": 4.19, "oxygen_bond_angstrom": 1.882, "share_of_its_oxygens_on_Si": 0.1, "share_of_its_oxygens_on_Hf": 0.8}, "Sn": {"effective_coordination_number": 5.14, "oxygen_bond_angstrom": 2.045, "share_of_its_oxygens_on_Si": 0.22, "share_of_its_oxygens_on_Hf": 0.74}}, "Si_O_Si_bridges": 43, "oxygens_on_one_Si": 10, "O_O_bonds": 0}, "structure_from_the_learned_potentials": {"cell_angstrom": [10.5, 10.5, 29.0], "elements": "Si O Si Si Si O O O O Si O O Si O O O O O Si O O Si O O Si Si O Si O Si O O O O Si O O Si O Si O O O Si Si O Si Si Si O Si O O O Si O O O O O O O O Si O O O O O Si O O Hf O Hf O O O O O O Hf O O O Hf Hf O Hf O O Hf Hf Hf O O Hf O Hf O O Hf Hf Hf O Hf O O O Hf O O Hf Hf Hf O O O O O O Hf O O Hf O O O O O O O O O O Hf O O Hf Hf O O O O Sn O Sn O O O O Nb O O O O O O O Sn Sn Sn O O Sn O Nb O O", "tags": "0000100111000100000111001101100111011011100001101100001110011011110010002212121222122121222221112111211221222211221221211221112222211111121111111111111111111111111111111", "positions_angstrom": [[8.664, 9.329, 6.023], [10.185, 8.838, 5.962], [7.684, 6.596, 5.876], [7.259, 2.282, 8.302], [9.199, 7.551, 14.795], [2.057, 10.131, 5.944], [5.978, 1.662, 7.508], [0.532, 4.898, 9.74], [3.151, 6.814, 11.733], [2.773, 2.335, 8.9], [9.453, 3.037, 5.029], [3.985, 9.291, 7.419], [4.941, 5.082, 6.049], [9.893, 10.223, 9.782], [10.035, 4.465, 7.278], [1.264, 8.725, 8.008], [8.048, 9.364, 7.543], [1.68, 3.224, 8.075], [7.469, 8.053, 8.342], [5.326, 10.435, 12.155], [3.697, 7.326, 9.369], [4.774, 0.957, 13.296], [6.226, 5.941, 5.533], [8.746, 0.332, 5.413], [5.213, 4.382, 9.009], [4.406, 6.758, 10.738], [8.416, 2.32, 7.187], [8.483, 0.251, 10.436], [4.086, 3.238, 9.176], [5.539, 1.998, 5.962], [4.389, 0.881, 5.692], [1.823, 8.616, 13.007], [9.051, 7.915, 9.262], [7.813, 1.421, 9.54], [3.386, 0.126, 6.733], [2.344, 1.638, 10.3], [9.828, 4.012, 11.993], [2.026, 5.938, 5.897], [7.303, 9.562, 10.486], [5.762, 9.404, 11.016], [6.694, 3.702, 8.897], [6.88, 1.986, 5.04], [7.811, 8.13, 5.275], [4.512, 8.522, 8.72], [0.859, 4.606, 8.192], [8.622, 0.773, 11.967], [2.187, 2.066, 11.848], [1.22, 8.806, 6.386], [0.653, 4.682, 11.348], [5.098, 5.354, 10.326], [9.922, 4.499, 5.649], [8.8, 5.603, 5.254], [1.813, 5.718, 7.497], [5.887, 7.891, 8.202], [1.659, 7.492, 11.786], [1.878, 3.665, 11.714], [7.296, 1.886, 16.306], [4.932, 5.23, 7.653], [3.539, 5.602, 5.431], [0.993, 8.254, 10.518], [1.089, 1.125, 12.568], [0.9, 5.006, 5.133], [4.777, 9.719, 9.778], [10.5, 8.735, 9.302], [9.908, 7.481, 16.251], [9.676, 8.844, 13.908], [4.967, 3.49, 5.738], [1.839, 7.519, 5.644], [1.884, 9.908, 15.35], [8.409, 1.913, 5.615], [7.998, 6.759, 7.49], [3.024, 1.074, 7.977], [6.197, 5.198, 22.445], [7.309, 3.448, 22.155], [4.312, 10.327, 19.775], [10.03, 10.446, 21.957], [3.562, 1.91, 12.74], [7.64, 1.699, 23.969], [3.629, 5.416, 19.495], [4.831, 1.696, 23.921], [10.029, 3.441, 21.953], [3.533, 10.446, 23.544], [7.164, 4.832, 16.504], [2.061, 10.445, 22.152], [7.31, 10.45, 22.155], [3.488, 0.504, 16.499], [0.945, 1.695, 22.434], [6.038, 5.138, 20.344], [0.947, 8.696, 22.436], [2.389, 8.697, 23.966], [2.388, 1.698, 23.96], [8.785, 3.446, 23.542], [0.947, 5.194, 22.435], [0.0, 2.091, 16.556], [9.967, 4.017, 15.974], [8.066, 2.999, 19.032], [6.198, 8.7, 22.443], [4.395, 2.258, 16.034], [10.355, 6.866, 19.708], [7.6, 7.4, 14.733], [4.781, 10.448, 21.961], [4.805, 6.977, 19.858], [2.013, 4.497, 18.672], [8.784, 10.448, 23.544], [7.642, 5.197, 23.971], [0.646, 5.853, 16.07], [10.083, 1.697, 23.913], [4.831, 5.197, 23.919], [2.059, 6.946, 22.153], [6.195, 1.699, 22.444], [7.984, 3.292, 14.057], [1.368, 4.32, 14.353], [3.534, 6.945, 23.545], [3.531, 3.446, 23.544], [0.746, 0.052, 19.37], [10.028, 6.945, 21.953], [4.831, 8.695, 23.916], [2.153, 6.892, 15.254], [2.388, 5.196, 23.965], [2.406, 4.713, 16.762], [5.632, 1.651, 20.23], [8.787, 6.946, 23.544], [7.641, 8.702, 23.97], [8.926, 5.338, 19.475], [4.692, 3.518, 19.907], [2.993, 2.872, 19.286], [4.78, 6.946, 21.96], [10.083, 5.194, 23.91], [4.78, 3.446, 21.961], [2.06, 3.448, 22.148], [10.083, 8.691, 23.912], [4.083, 8.9, 16.338], [0.811, 5.035, 20.352], [3.586, 8.504, 19.728], [2.588, 0.21, 18.624], [7.982, 1.202, 13.785], [0.372, 3.309, 18.223], [7.309, 6.949, 22.16], [6.152, 8.657, 15.112], [7.174, 5.0, 18.424], [5.083, 0.385, 17.988], [6.02, 8.862, 20.227], [1.901, 1.938, 16.087], [0.499, 1.753, 20.36], [6.268, 3.422, 15.37], [4.728, 4.47, 14.637], [9.792, 3.451, 19.898], [7.082, 10.065, 14.245], [0.725, 8.685, 20.232], [4.664, 7.822, 13.987], [4.258, 0.036, 14.528], [3.102, 8.353, 14.788], [6.285, 6.912, 18.489], [0.88, 6.273, 18.105], [6.938, 9.031, 16.913], [7.766, 0.107, 19.003], [0.779, 6.159, 12.009], [8.894, 7.999, 18.985], [5.994, 1.94, 13.705], [6.748, 1.646, 18.231], [9.773, 4.164, 13.948], [0.59, 10.213, 13.852], [5.564, 7.795, 11.272], [10.285, 0.532, 17.778], [3.039, 3.607, 15.218], [9.85, 1.163, 14.751], [7.315, 8.835, 18.669], [5.732, 3.475, 18.213], [9.876, 6.127, 14.265]]}, "structure_after_r2SCAN": {"cell_angstrom": [10.5, 10.5, 29.0], "elements": "Si O Si Si Si O O O O Si O O Si O O O O O Si O O Si O O Si Si O Si O Si O O O O Si O O Si O Si O O O Si Si O Si Si Si O Si O O O Si O O O O O O O O Si O O O O O Si O O Hf O Hf O O O O O O Hf O O O Hf Hf O Hf O O Hf Hf Hf O O Hf O Hf O O Hf Hf Hf O Hf O O O Hf O O Hf Hf Hf O O O O O O Hf O O Hf O O O O O O O O O O Hf O O Hf Hf O O O O Sn O Sn O O O O Nb O O O O O O O Sn Sn Sn O O Sn O Nb O O", "tags": "0000100111000100000111001101100111011011100001101100001110011011110010002212121222122121222221112111211221222211221221211221112222211111121111111111111111111111111111111", "positions_angstrom": [[8.664, 9.329, 6.023], [10.185, 8.838, 5.962], [7.684, 6.596, 5.876], [7.259, 2.282, 8.302], [9.106, 7.463, 14.69], [2.057, 10.131, 5.944], [5.978, 1.662, 7.508], [0.5, 4.885, 9.735], [3.091, 6.745, 11.69], [2.756, 2.327, 8.896], [9.453, 3.037, 5.029], [3.985, 9.291, 7.419], [4.941, 5.082, 6.049], [9.888, 10.2, 9.76], [10.035, 4.465, 7.278], [1.264, 8.725, 8.008], [8.048, 9.364, 7.543], [1.68, 3.224, 8.075], [7.469, 8.053, 8.342], [5.334, 10.411, 12.151], [3.686, 7.325, 9.354], [4.639, 0.874, 13.272], [6.226, 5.941, 5.533], [8.746, 0.332, 5.413], [5.198, 4.367, 9.004], [4.369, 6.733, 10.719], [8.416, 2.32, 7.187], [8.458, 0.196, 10.387], [4.071, 3.222, 9.203], [5.539, 1.998, 5.962], [4.389, 0.881, 5.692], [1.742, 8.535, 12.968], [9.04, 7.904, 9.258], [7.806, 1.402, 9.533], [3.386, 0.126, 6.733], [2.255, 1.608, 10.264], [9.722, 3.962, 11.952], [2.026, 5.938, 5.897], [7.268, 9.513, 10.421], [5.738, 9.376, 11.001], [6.684, 3.691, 8.908], [6.88, 1.986, 5.04], [7.811, 8.13, 5.275], [4.512, 8.522, 8.72], [0.859, 4.606, 8.192], [8.567, 0.673, 11.939], [2.09, 2.005, 11.813], [1.22, 8.806, 6.386], [0.564, 4.632, 11.335], [5.084, 5.342, 10.317], [9.922, 4.499, 5.649], [8.8, 5.603, 5.254], [1.813, 5.718, 7.497], [5.887, 7.891, 8.202], [1.599, 7.414, 11.739], [1.767, 3.599, 11.716], [7.105, 1.73, 16.353], [4.932, 5.23, 7.653], [3.539, 5.602, 5.431], [0.962, 8.195, 10.485], [1.011, 1.054, 12.56], [0.9, 5.006, 5.133], [4.741, 9.714, 9.787], [10.491, 8.709, 9.272], [9.864, 7.465, 16.122], [9.565, 8.717, 13.736], [4.967, 3.49, 5.738], [1.839, 7.519, 5.644], [1.697, 9.767, 15.304], [8.409, 1.913, 5.615], [7.998, 6.759, 7.49], [3.024, 1.074, 7.977], [5.765, 4.957, 22.437], [6.877, 3.207, 22.147], [3.97, 10.1, 19.749], [9.598, 10.204, 21.949], [3.479, 1.847, 12.671], [7.208, 1.458, 23.961], [3.246, 5.176, 19.545], [4.399, 1.454, 23.913], [9.597, 3.2, 21.945], [3.101, 10.204, 23.536], [6.963, 4.644, 16.544], [1.629, 10.203, 22.144], [6.879, 10.209, 22.147], [3.238, 0.348, 16.436], [0.514, 1.454, 22.426], [5.662, 4.912, 20.342], [0.515, 8.454, 22.429], [1.957, 8.455, 23.959], [1.956, 1.457, 23.952], [8.353, 3.204, 23.534], [0.515, 4.953, 22.427], [-0.262, 1.923, 16.52], [9.833, 3.869, 15.922], [7.696, 2.767, 19.122], [5.766, 8.458, 22.435], [4.164, 2.086, 16.029], [10.016, 6.637, 19.686], [7.504, 7.305, 14.679], [4.349, 10.207, 21.953], [4.424, 6.746, 19.844], [1.666, 4.268, 18.659], [8.352, 10.206, 23.536], [7.21, 4.955, 23.963], [0.496, 5.749, 16.015], [9.651, 1.455, 23.905], [4.4, 4.956, 23.912], [1.628, 6.704, 22.145], [5.763, 1.457, 22.436], [7.867, 3.154, 14.067], [1.244, 4.226, 14.319], [3.102, 6.703, 23.537], [3.099, 3.204, 23.536], [0.41, -0.177, 19.319], [9.596, 6.703, 21.945], [4.399, 8.454, 23.909], [2.06, 6.736, 15.234], [1.956, 4.954, 23.958], [2.178, 4.556, 16.785], [5.256, 1.415, 20.243], [8.355, 6.704, 23.537], [7.209, 8.46, 23.962], [8.584, 5.097, 19.485], [4.335, 3.284, 19.89], [2.655, 2.64, 19.221], [4.348, 6.705, 21.952], [9.651, 4.952, 23.902], [4.348, 3.204, 21.954], [1.628, 3.206, 22.14], [9.651, 8.45, 23.905], [3.892, 8.787, 16.271], [0.445, 4.791, 20.344], [3.233, 8.275, 19.668], [2.265, -0.003, 18.628], [7.838, 1.092, 13.717], [0.011, 3.096, 18.216], [6.877, 6.708, 22.152], [6.032, 8.514, 15.054], [6.841, 4.798, 18.458], [4.782, 0.183, 17.977], [5.659, 8.608, 20.234], [1.645, 1.794, 16.075], [0.123, 1.507, 20.337], [6.102, 3.254, 15.374], [4.556, 4.336, 14.719], [9.449, 3.214, 19.89], [6.963, 9.971, 14.284], [0.337, 8.46, 20.213], [4.548, 7.708, 13.934], [4.047, -0.062, 14.448], [2.965, 8.212, 14.719], [5.914, 6.689, 18.48], [0.536, 6.049, 18.082], [6.659, 8.812, 16.917], [7.41, -0.143, 19.022], [0.71, 6.101, 12.009], [8.543, 7.707, 18.92], [5.851, 1.841, 13.751], [6.448, 1.422, 18.23], [9.658, 4.029, 13.908], [0.458, 10.106, 13.779], [5.511, 7.779, 11.277], [9.998, 0.343, 17.723], [2.854, 3.475, 15.248], [9.68, 1.001, 14.69], [6.97, 8.58, 18.672], [5.42, 3.258, 18.215], [9.721, 5.992, 14.225]]}, "run_times": ["melt and quench of 2 cells with the learned potential PET-MAD, 64 runs (169 atoms): 3,264 to 5,570 s each on 4 vCPUs (AMD EPYC, Intel Xeon).", "r²SCAN relaxation, 126 runs (169 atoms): 157 to 1,310 s each on 16 vCPUs (AMD EPYC, Intel Xeon).", "HSE06 single point, 3 runs (169 atoms): 434 to 859 s each on 16 vCPUs (AMD EPYC, Intel Xeon)."]}